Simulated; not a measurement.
{"material": "amorphous Si₀.₆B₀.₄O₀.₇₂N₀.₇₂ on GaN", "family": "amorphous insulators on GaN and silicon carbide", "design": {"channel": "GaN", "host": "Si", "guest": "B", "share": 0.4, "nitrogen": 0.5}, "what": "band alignment of amorphous Si₀.₆B₀.₄O₀.₇₂N₀.₇₂ on GaN(0001)", "method": "The line-up is the mean of 10 stacks in r²SCAN, and the insulator's edges are the median of 6 vibrating cells in dielectric-dependent PBE0. All were quenched with the learned potential PET-MAD. The channel's edges are HSE06's, with spin–orbit coupling. The code is our DFT code, but for the channel's lattice and spin–orbit shift and the permittivity, which are VASP's. The interfaces are abrupt, with no interlayer. A stack has a gap if r²SCAN gives it over 0.3 eV at its one k-point. The others are averaged in, and the barriers are unsound if they are the majority. The optical permittivity is from r²SCAN in VASP.", "check_against_measurements": {"summary": "Barriers for holes were compared with 18 photoemission values from three groups, mostly of simple oxides on GaN. A change of insulator within one group's values was 0.63 eV off, against 1.03 eV for predicting no change, but among the metal oxides alone it was hardly better than predicting no change. Barriers for electrons failed the same check (1.6 eV off, no better than no change), and oxynitrides, the interface's own dipole and the other properties are unchecked.", "properties": {"barrier for holes": {"bar": "missed, with an error in a change of 0.63 eV, where 0.5 was allowed and predicting no change gives 1.03", "least_change_taken_as_resolved": "0.65 eV"}}, "failed": {"barrier for electrons": "an error in a change of 1.63 eV, against a bar of 0.50 and 1.60 for predicting no change"}}, "known_limit": "Against 12 measured cases on GaN and SiC, ten of this method's conduction edges were within about 0.8 eV, as often high as low. MgO's was about 3 eV too low, and that of an oxide of Al and Ti 1.5 eV too high. So a change in the barrier for electrons between insulators was no better than predicting none.", "caveats": ["By our own rule, a cell is partly crystallised if its cations' strongest Bragg peak is over half a perfect crystal's. Glassy ones have 0.15 to 0.4 of it, and some lie between.", "The hybrid's gaps of these glasses can miss those of real films by about 2 eV either way. Silica's is 9.9 eV against a measured 8.9 (Afanas'ev and Stesmans, 2000), and MgO's barriers on GaN are 2.3 eV for holes and 0.1 for electrons, against a measured 1.2 and 2.8 (Supardan and colleagues, 2019)."], "against_photoemission": "This very pair wasn't compared. In the check's SiO₂ on GaN, the barrier for holes is within 0.1 eV of the median of 2 series of measurements (whose values span 1.2 eV). In the check's Si₃N₄ on GaN, the barrier for holes is 0.53 eV above one group's measured value. Nitrogen moves the valence edge, and this design may miss by another amount.", "percent_of_stacks_with_a_gap": 20.0, "channel_gap_ev": 3.154, "values": {"electron_barrier_ev": null, "hole_barrier_ev": null, "insulator_gap_ev": 6.739, "density_g_cm3": 2.276, "optical_permittivity": 2.76}, "standard_errors_of_sampling": {"electron_barrier_ev": 0.302, "hole_barrier_ev": 0.284, "insulator_gap_ev": 0.127, "density_g_cm3": 0.041, "optical_permittivity": 0.036}, "partly_crystallised_but_counted_with_the_rest": {"stacks": "0 of 10", "cells_of_the_glass": "0 of 6"}, "definitions": "The barrier for holes is the channel's valence edge less the insulator's, and that for electrons is the insulator's conduction edge less the channel's. By our own rule, the glass's valence edge passes over one filled level for every 20 anions, which in oxides usually puts it 0.2 to 0.7 eV under the highest, and with nitrogen can put it further. Its conduction edge passes over up to as many empty levels that are spread over fewer than ten atoms.", "notes_on_the_results": {"why_null": "Most of this design's stacks have no gap, so charge can cross their interfaces and pin the line-up. The mean barriers are left null, as are those of each stack with no gap."}, "run_times": ["r²SCAN and HSE06 on the channel's crystal in our DFT code (4 atoms): 11 s on 16 vCPUs (Intel Xeon).", "melt, quench and vibrations of the glass with PET-MAD, 6 runs (134 atoms): 2,565 to 3,136 s each on 4 vCPUs (AMD EPYC).", "r²SCAN relaxation of the glass in our DFT code, 6 runs (134 atoms): 119 to 272 s each on 16 vCPUs (AMD EPYC).", "levels of the glass in our DFT code, once with HSE06 and twice with dielectric-dependent PBE0, 6 runs (134 atoms): 158 to 208 s each on 16 vCPUs (AMD EPYC).", "melt and quench of the insulator on the channel with PET-MAD, 10 runs (314 atoms): 810 to 2,029 s each on 16 vCPUs (AMD EPYC, Intel Xeon).", "r²SCAN relaxation of the stack in our DFT code, 10 runs (404 atoms): 629 to 1,217 s each on 16 vCPUs (Intel Xeon)."]}